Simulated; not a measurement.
{"formula": "LiScGe2O6", "space_group": "P2_1/c", "property": "spin–orbit splittings at the band edges", "method": {"name": "r²SCAN with spin–orbit coupling", "program": "dft", "known_error": "In our tests on 11 semiconductors with no atom heavier than tellurium, r²SCAN's split-off energies were typically 5% under the measured ones (in Carrier and Wei, arXiv:cond-mat/0403409), while its gaps are usually too narrow, and its spin splittings have had only one test against measurement (Sakano et al., arXiv:1205.3005)."}, "notes": ["The bands, and so the gap, were made self-consistent with spin–orbit coupling, with no atom moved.", "The crystal has an inversion, which with time reversal keeps every level twofold, so no band's spins are split.", "The remaining notes are on the crystal's structure and ground state.", "The gap in r²SCAN is typically 20 to 30% too narrow, by our tests."], "values": {"r²SCAN_gap_without_the_coupling_eV": 4.53, "r²SCAN_gap_with_the_coupling_eV": 4.53, "valence_top_at": "Γ", "conduction_bottom_at": "Γ", "valence_spin_splitting_meV": 0, "valence_spin_splitting_coefficient_α_eV_Å": 0, "conduction_spin_splitting_meV": 0, "conduction_spin_splitting_coefficient_α_eV_Å": 0}, "structure": {"cell": {"a": 9.695, "b": 9.108, "c": 5.457, "beta": 102.73}, "sites": [["Li", "4e", 0.2467, 0.0037, 0.4675], ["Sc", "4e", 0.2486, 0.647, 0.4673], ["Ge", "4e", 0.0544, 0.1635, 0.8099], ["Ge", "4e", 0.4498, 0.1613, 0.249], ["O", "4e", 0.1089, 0.1898, 0.1397], ["O", "4e", 0.1336, 0.0052, 0.7383], ["O", "4e", 0.1319, 0.6675, 0.7531], ["O", "4e", 0.365, 0.6699, 0.1847], ["O", "4e", 0.3798, 0.2125, 0.509], ["O", "4e", 0.381, 0.5121, 0.6906]], "relaxed_in": "r²SCAN", "starting_structure": "a calculated one from the Materials Project"}, "ground_state": {"method": "r²SCAN", "program": "dft", "energy_above_hull_meV_per_atom": 1, "magnetic_order": "none"}, "notes_on_the_results": {"notes": ["Without the coupling, neither edge is a threefold level that lies clear of the other bands, so no split-off energy is given."]}, "run_times": {"this_property": ["r²SCAN+SOC single point with band energies (40 atoms, 24 k-points, with a search for the band edges over many further k-points): 36 s on 16 vCPUs (AMD EPYC)."]}}